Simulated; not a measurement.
{"step": "Al(C2H5)2* → Al(C2H5)* + C2H5*", "face": "Al₃Sc(111)", "about": "Part of a network of reactions for the thermal atomic layer deposition of Al3Sc on itself. The slab was cut from the crystal at rev-vdW-DF2's lattice (a = 4.094 Å), and is 7.3 Å thick, with its lowest 50% of atoms held and Al and Sc outermost. In rev-vdW-DF2 it had the lowest surface energy of 9 endings of 5 low-index faces that aren't polar, each in its smallest cell, at chemical potentials midway between those of the film's equilibria with its two neighbouring solids. In rev-vdW-DF2's tests of this slab with Cl, CO and an adatom, a finer k-mesh than the energies' moved an energy of adsorption by up to 0.03 eV (2.3%), a wider cell (where the site was the same) by 0.04 eV (2.8%), and more held layers by 0.11 eV (7.6%), where the percentages are of those energies' mean size.", "method": "Plane-wave PAW DFT in our DFT code. rev-vdW-DF2 made the structures and vibrations, from starts that learned potentials proposed, and r²SCAN+rVV10, optB88-vdW and RPBE are single points on those structures. optB88-vdW is close kin to rev-vdW-DF2, so their agreement shows little, and RPBE has no dispersion, so it binds large fragments too weakly. A star marks what is adsorbed. Each fragment is alone in its cell on a clean face, where a film that grows is crowded and rough. Energies are electronic, with no zero-point energy unless they say so. The slab is Al48Sc16, with its lowest 32 atoms held, in a cell of 1.16 nm² by 25 Å, with a dipole correction. Its k-mesh is 2×2 shifted for structures and 3×3 shifted for energies, which are extrapolated from a Gaussian smearing of 0.2 eV. Each energy had a search for lower electronic states. rev-vdW-DF2's also tested for a magnet, and the other methods have spin only where it found one. Wavenumbers are with the slab held still, so by the reduced mass the stretch of a bond to one of its atoms is too low, by up to about half where that atom is much the lighter. Reactants and products are each at their lowest found, and apart, from runs that aren't among those timed here. Atoms count as bonded within 1.22 times the sum of their covalent radii plus 0.1 Å, and hollows of different stacking aren't told apart.", "search": "The learned potential PET-MAD began 18 scans and 40 guesses with the bonds half made, and refined the lowest, which it also tried at 24 other places. Another learned potential climbed from 32 copies of the lowest tops. DFT tried 4 of the lowest paths, and a lower one may exist. Moves between sites and conformers are taken to be faster than the step. One calculator jumped between all these structures, which is the likely cause of any warning on its trajectory's energy.", "known_errors": ["Against 15 barriers of small molecules on Ru, Rh, Ir and NiAl, derived from measurements (three are those of functionals that match molecular beams, one of them RPBE), the mean absolute error was 0.41 eV (46% of the mean size) in rev-vdW-DF2, 0.50 (55%) in r²SCAN+rVV10, 0.35 (39%) in optB88-vdW and 0.16 (18%) in RPBE. On average rev-vdW-DF2 put the 7 from the gas 0.56 eV (77%) too low, the 5 splittings on the surface 0.29 eV (31%) too low and the 3 recombinations 0.28 eV (22%) too high. In rev-vdW-DF2, 29 differences between them of over 0.2 eV (0.87 on average) were 58% off, and 86% had the right sign. So rev-vdW-DF2 missed our pass mark (0.2 eV and 25%, with differences under 50% off and 85% right in sign). RPBE met it. Trends between faces are barely tested. No measured case had a halogen, a precursor or a large ligand, or was on Mo or a silicide.", "In all 26 whole reactions that were checked against tabulated enthalpies (of metal halides, carbonyls and RuO₄), all four methods put the way from the gaseous precursor to the film too far uphill, by a mean 1.6 to 1.9 eV a molecule (47% to 57% of the mean size). Their spread doesn't show this error, and how it's shared among the steps is unknown.", "A random 162 steps were searched again on PET-MAD alone, about three times as hard and from another seed. In rev-vdW-DF2 its top was over 0.1 eV lower (about 14% of a typical barrier) in 24, and that much higher in 11. Only 10 of the lower ones were converged saddles that lead to the products, and those were at most 0.5 eV lower.", "As a test of the program alone, VASP made r²SCAN+rVV10 single points on the same structures for 1099 steps of smaller fragments without spin. Its barriers differed from our DFT code's by a mean 0.004 eV (0.6% of their mean size), and by at most 0.03."], "outcome": "The top is a saddle that was converged on DFT's forces, with a negative curvature along its mode. DFT relaxations from its two sides gave the structures before and after it. Those could stop at 0.05 eV/Å, so either may be a shelf and no true minimum.", "top_above_the_reactants_eV": {"rev-vdW-DF2": 0.78, "r²SCAN+rVV10": 0.72, "optB88-vdW": 0.83, "RPBE": 0.93, "range": "0.21 eV, 26% of their mean size (0.11 eV without RPBE)"}, "reaction_energy_eV": {"rev-vdW-DF2": 0.02, "r²SCAN+rVV10": -0.1, "optB88-vdW": 0.07, "RPBE": 0.06, "range": "0.17 eV, of values near zero (0.17 eV without RPBE)", "signs": "differ"}, "rates": {"about": "By transition-state theory, at kT/h over the highest in free energy of the top and the two sides, with no tunnelling, diffusion or count of equivalent paths. Where two fragments meet, a constant is per site, and is to be multiplied by both coverages. The adsorbate's atoms vibrate harmonically on a rigid slab, with imaginary modes and those under 50 cm⁻¹ raised to that, which understates the entropy of what is loosely bound.", "°C": [200, 300, 400], "forward": {"rev-vdW-DF2_zero_point_change_to_the_top_eV": -0.03, "rev-vdW-DF2_prefactor_over_the_top_at_300_°C_per_s": "8.7e+11", "log10_rate_constant_per_s": {"rev-vdW-DF2": [3.9, 5.3, 6.3], "r²SCAN+rVV10": [4.6, 5.9, 6.8], "optB88-vdW": [3.4, 4.9, 6.0], "RPBE": [2.4, 4.1, 5.2], "range": [2.2, 1.8, 1.6], "range_without_RPBE": [1.2, 1.0, 0.8]}}, "backward": {"rev-vdW-DF2_zero_point_change_to_the_top_eV": -0.03, "rev-vdW-DF2_prefactor_over_the_top_at_300_°C_per_s": "2.8e+12", "log10_rate_constant_per_s": {"rev-vdW-DF2": [4.5, 5.9, 6.9], "r²SCAN+rVV10": [3.9, 5.4, 6.5], "optB88-vdW": [4.6, 6.0, 7.0], "RPBE": [3.5, 5.1, 6.2], "range": [1.1, 0.9, 0.8], "range_without_RPBE": [0.7, 0.6, 0.5]}}}, "in_rev-vdW-DF2": {"apart": {"Al(C2H5)2*": "Al to 2 Al and 1 Sc; C to 1 Sc; H to 1 Sc", "Al(C2H5)*": "Al to 3 Al", "C2H5*": "C to 1 Al and 1 Sc; C to 1 Sc"}, "along_the_path": {"before": {"eV_against_the_top_on_the_structures_mesh": -0.52, "parting_Al1–C2_Å": 2.01, "bonded": "Al to 2 Al; C to 1 Sc"}, "top": {"eV_against_the_top_on_the_structures_mesh": 0.0, "parting_Al1–C2_Å": 2.52, "bonded": "Al to 3 Al and 1 Sc; C to 1 Al; C to 1 Sc"}, "after": {"eV_against_the_top_on_the_structures_mesh": -0.24, "parting_Al1–C2_Å": 3.75, "bonded": "Al to 2 Al and 1 Sc; C to 1 Al and 1 Sc; C to 1 Sc; H to 1 Sc"}}, "at_the_top": {"bonds_to_the_slab_Å": {"Al1–Al(s)": [2.54, 2.55, 2.78], "Al1–Sc(s)": [3.43], "C2–Al(s)": [2.21], "C5–Sc(s)": [2.66]}, "own_bonds_Å": {"Al1–C2": 2.52, "C2–C5": 1.53, "Al1–C9": 1.98, "C9–C12": 1.54}, "bader_charge_e": "not given, as its basins were doubtful", "work_function_eV": {"clean": 4.43, "with_it": 3.85}, "d_band_centre_of_the_bonded_atoms_when_clean_eV": 1.95, "largest_move_of_a_slab_atom_Å": 0.3, "wavenumbers_cm-1": "112i 53 66 87 97 122 155 178 208 218 235 249 271 319 504 595 599 860 894 923 926 967 973 1121 1153 1172 1209 1330 1357 1378 1392 1445 1451 1453 1455 2774 2823 2868 2892 2904 2915 2948 2965 2970 2973", "structure_Å": "Al1 0.00 0.00 1.75; C2 1.71 -1.80 2.13; H3 2.80 -1.99 2.18; H4 1.58 -1.04 2.92; C5 0.94 -3.07 2.53; H6 1.39 -3.98 2.08; H7 -0.14 -3.02 2.26; H8 0.95 -3.26 3.61; C9 -0.55 0.29 3.63; H10 0.26 0.77 4.19; H11 -0.73 -0.69 4.11; C12 -1.83 1.15 3.67; H13 -1.66 2.14 3.22; H14 -2.66 0.67 3.12; H15 -2.18 1.32 4.70; Sc(s) -2.43 1.48 -0.17; Al(s) 0.50 1.64 -0.13; Al(s) 1.98 -1.02 0.09; Al(s) -1.19 -1.13 -0.19; Sc(s) 0.47 -3.50 -0.05"}}, "run_times": ["a search for a fragment's poses with the learned potential PET-MAD (79 atoms): 954 s on 16 vCPUs (AMD EPYC).", "a search for a step's saddles with the learned potential PET-MAD (79 atoms): 790 s on 16 vCPUs (AMD EPYC).", "rev-vdW-DF2 search for a saddle and its ends in our DFT code, with the learned potential PET-MAD choosing the steps, 2 runs (79 atoms): 419 to 665 s each on 16 vCPUs (AMD EPYC, Intel Xeon).", "rev-vdW-DF2 relaxation of a slab in our DFT code (64 atoms): 17 s on 16 vCPUs (AMD EPYC).", "rev-vdW-DF2 single point on a slab in our DFT code, with a search for lower electronic states, 3 runs (64 to 79 atoms): 14 to 244 s each on 16 vCPUs (AMD EPYC).", "r²SCAN+rVV10 single point on a slab in our DFT code, with a search for lower electronic states, 2 runs (64 to 79 atoms): 59 to 134 s each on 16 vCPUs (AMD EPYC, Intel Xeon).", "optB88-vdW single point on a slab in our DFT code, with a search for lower electronic states, 2 runs (64 to 79 atoms): 23 to 44 s each on 16 vCPUs (AMD EPYC).", "RPBE single point on a slab in our DFT code, with a search for lower electronic states, 2 runs (64 to 79 atoms): 12 to 30 s each on 16 vCPUs (AMD EPYC).", "searches for saddles and their ends with a learned potential, and not DFT (79 atoms): 19 s on one shared H100.", "rev-vdW-DF2 force constants of an adsorbate by finite differences in our DFT code, 3 runs (79 atoms): 391 to 457 s each on 16 vCPUs (AMD EPYC, Intel Xeon)."]}